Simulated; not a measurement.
{"material": "amorphous Al₅₄Sc₂₈La₁₈ oxide", "family": "amorphous high-κ oxides", "design": {"base": "Al", "second": "Sc", "second_percent": 28, "third": "La", "third_percent": 18, "fourth": null, "fourth_percent": 0, "nitrogen": 0}, "nominal_atomic_percent": {"Al": 21.6, "La": 7.2, "O": 60.0, "Sc": 11.2}, "method": "One cell of this glass, which learned potentials quenched from the melt and DFT then relaxed. One cell's values scatter about the glass's. Springs kept the hot anions from pairing. So fast a quench leaves more disorder than a real glass has, and the composition may really crystallise or unmix. VASP then calculated the cells in r²SCAN+rVV10 at one k-point, without spin. A cell counts as relaxed if no force is over 0.15 eV/Å. A learned potential proposes how the ions follow a strain or a field, and directions in which it slides are pinned. That can leave one cell's modulus a fifth too high. The moduli are Voigt's averages, an upper bound. Neighbours are counted within 1.32 times the cation's usual distance to its three nearest anions, and their means are over the cations. The mean bond length averages each kind of bond's median. The formation energy is from the elements' crystals and molecules, whose runs had their own cutoff and k-meshes, with no correction. The electrons' responses are plain r²SCAN's. The spectrum is of independent electrons on a finer mesh, with the empty bands raised by HSE06's shift. Tauc's line is fitted where α is 30,000 to 200,000 per cm, and no gap is given where it ends well below the cells' lowest transitions. The index is at 633 nm, from ε∞ in a finite field, with that spectrum's dispersion.", "check_against_measurements": {"summary": "Against measurements on dense films and bulk glasses of oxides and oxynitrides, this method's mean error, and its root-mean-square error in a change, were: density 1% low and 5% (45 cases); Young's modulus 18% low and 21% (29 cases); index 1% high and 3% (34 cases); dielectric constant κ 3% low and 37% (76 cases); Tauc gap 13% low and 23% (31 cases, and 1 with no value). Over amorphous materials of all sorts, they were 1% high and 2% for 50 bond lengths, and 1% high and 13% for 53 coordination numbers. No formation energy or thermal conductivity was compared.", "properties": {"density": {"bar": "met", "least_change_taken_as_resolved": "12%"}, "Young's modulus": {"bar": "missed, with an error in a change of 21% (23% among films), against a bar of 11% and 64% for predicting no change", "least_change_taken_as_resolved": "26%"}, "refractive index": {"bar": "missed, with an error in a change of 4.1% among films, against a bar of 3.5% and 19% for predicting no change", "least_change_taken_as_resolved": "7%"}, "dielectric constant κ": {"bar": "missed, with an error in a change of 37% (45% among films), against a bar of 15% and 90% for predicting no change", "least_change_taken_as_resolved": "57%"}, "Tauc gap": {"bar": "missed, with an error in a change of 23%, against a bar of 9% and 39% for predicting no change", "least_change_taken_as_resolved": "26%"}, "mean bond length": {"bar": "missed, with an error in a change of 2.7% among films, against a bar of 2% and 22% for predicting no change", "least_change_taken_as_resolved": "4%"}, "mean coordination number": {"bar": "missed, with an error in a change of 13% (15% among films), against a bar of 10% and 69% for predicting no change", "least_change_taken_as_resolved": "17%"}}}, "atoms_in_the_cell": {"Al": 21, "La": 8, "O": 60, "Sc": 11}, "density_g_per_cm3": 4.066, "youngs_modulus_gpa": 99.623, "mean_coordination": 5.225, "mean_bond_length_angstrom": 2.086, "formation_energy_ev_per_atom": -3.484, "static_dielectric_constant": 14.148, "refractive_index": 1.867, "tauc_gap_ev": 5.825, "bulk_modulus_gpa": 95.909, "shear_modulus_gpa": 37.54, "electronic_dielectric_constant": 3.405, "hse06_gap_between_levels_at_gamma_ev": 5.429, "failures": [], "structure_from_the_learned_potential": {"cubic_cell_side_angstrom": 10.867, "positions_angstrom": {"Al": [[0.081, 0.209, 5.032], [10.78, 5.611, 2.473], [1.321, 6.174, 10.56], [8.053, 1.801, 8.734], [5.763, 0.637, 6.875], [9.511, 8.633, 2.947], [10.2, 2.631, 6.478], [6.398, 8.383, 10.843], [4.976, 10.73, 0.776], [7.311, 7.226, 4.574], [9.316, 5.624, 6.227], [1.684, 3.82, 8.624], [5.886, 1.226, 3.892], [2.087, 9.283, 10.773], [3.855, 4.207, 0.702], [6.029, 6.012, 1.988], [0.243, 10.54, 1.852], [8.017, 10.436, 4.684], [9.696, 5.566, 9.43], [7.166, 3.854, 0.079], [9.852, 8.516, 10.841]], "La": [[3.234, 7.294, 2.032], [1.141, 2.706, 3.049], [4.359, 7.768, 5.425], [8.336, 3.606, 3.343], [6.467, 4.345, 6.826], [1.736, 5.343, 5.702], [10.324, 8.724, 7.141], [2.82, 1.592, 6.323]], "O": [[4.455, 0.87, 10.328], [10.071, 9.646, 9.393], [10.456, 6.946, 10.266], [9.45, 10.321, 5.63], [3.726, 9.463, 0.632], [5.166, 2.309, 7.126], [7.683, 0.725, 3.323], [5.708, 8.671, 9.216], [2.985, 2.667, 9.043], [2.764, 2.957, 1.227], [9.171, 9.491, 1.403], [6.569, 7.494, 6.148], [8.77, 6.085, 7.943], [6.588, 0.223, 5.42], [3.062, 6.271, 4.089], [0.507, 4.842, 9.502], [0.218, 4.761, 3.999], [9.754, 6.986, 2.631], [4.315, 10.576, 7.18], [1.27, 6.077, 1.474], [10.155, 1.171, 1.677], [10.734, 9.858, 3.481], [0.906, 3.179, 7.114], [8.746, 0.934, 10.112], [8.042, 8.085, 10.257], [6.116, 3.039, 4.085], [3.43, 7.902, 7.575], [7.281, 4.937, 1.576], [10.699, 6.665, 6.177], [0.747, 0.03, 6.859], [1.873, 0.415, 1.647], [4.494, 5.08, 2.109], [3.024, 5.346, 10.536], [8.174, 8.996, 7.638], [4.754, 5.232, 5.773], [6.609, 10.106, 0.442], [7.859, 2.508, 1.092], [8.072, 8.749, 4.013], [2.311, 7.669, 10.08], [2.65, 5.107, 7.865], [5.533, 7.232, 0.867], [1.692, 0.68, 4.403], [2.755, 3.41, 4.625], [7.0, 3.132, 9.072], [4.294, 0.981, 4.686], [3.471, 8.971, 3.628], [9.496, 1.675, 7.769], [0.589, 2.044, 10.023], [5.983, 6.819, 3.53], [5.345, 3.695, 10.795], [10.25, 4.012, 1.77], [0.616, 9.103, 0.812], [8.188, 5.764, 4.882], [6.839, 0.59, 8.279], [10.336, 1.92, 4.874], [5.077, 0.592, 2.342], [9.041, 3.902, 6.309], [5.727, 5.858, 8.455], [2.045, 10.509, 9.505], [8.803, 4.34, 10.263]], "Sc": [[4.386, 4.393, 4.078], [3.245, 10.852, 3.277], [3.866, 9.484, 8.673], [3.798, 6.321, 8.859], [7.919, 9.991, 9.277], [2.436, 1.495, 10.735], [0.105, 0.531, 8.794], [5.022, 2.401, 9.224], [9.876, 2.767, 0.269], [7.032, 7.395, 8.093], [8.168, 0.521, 1.353]]}}, "structure_relaxed_by_dft": {"cubic_cell_side_angstrom": 10.855, "positions_angstrom": {"Al": [[0.08, 0.191, 5.016], [10.75, 5.602, 2.475], [1.312, 6.137, 10.566], [8.04, 1.798, 8.719], [5.754, 0.648, 6.859], [9.495, 8.634, 2.941], [10.172, 2.614, 6.454], [6.429, 8.365, 10.852], [4.989, 10.712, 0.78], [7.274, 7.24, 4.556], [9.302, 5.613, 6.204], [1.657, 3.784, 8.633], [5.883, 1.243, 3.884], [2.087, 9.25, 10.739], [3.851, 4.185, 0.71], [6.014, 5.999, 1.982], [0.233, 10.518, 1.83], [8.009, 10.433, 4.675], [9.676, 5.573, 9.416], [7.153, 3.861, 0.093], [9.861, 8.5, 10.832]], "La": [[3.231, 7.299, 2.041], [1.131, 2.683, 3.018], [4.322, 7.768, 5.446], [8.351, 3.569, 3.36], [6.457, 4.353, 6.829], [1.723, 5.297, 5.689], [10.313, 8.702, 7.141], [2.81, 1.58, 6.317]], "O": [[4.473, 0.838, 10.293], [10.07, 9.646, 9.395], [10.468, 6.938, 10.242], [9.442, 10.281, 5.615], [3.735, 9.449, 0.592], [5.174, 2.325, 7.101], [7.689, 0.76, 3.327], [5.792, 8.725, 9.216], [2.991, 2.648, 9.021], [2.774, 2.923, 1.229], [9.206, 9.518, 1.398], [6.542, 7.546, 6.127], [8.749, 6.074, 7.919], [6.585, 0.23, 5.411], [3.034, 6.288, 4.101], [0.483, 4.807, 9.515], [0.137, 4.731, 4.012], [9.734, 6.989, 2.607], [4.301, 10.596, 7.192], [1.269, 6.057, 1.494], [10.162, 1.187, 1.661], [10.735, 9.846, 3.472], [0.887, 3.149, 7.112], [8.746, 0.945, 10.096], [8.073, 8.071, 10.283], [6.116, 3.056, 4.094], [3.485, 7.922, 7.629], [7.27, 4.92, 1.599], [10.695, 6.65, 6.176], [0.756, 0.032, 6.836], [1.871, 0.404, 1.635], [4.473, 5.077, 2.107], [2.995, 5.287, 10.52], [8.175, 8.987, 7.649], [4.728, 5.241, 5.776], [6.624, 10.085, 0.487], [7.863, 2.511, 1.085], [8.033, 8.759, 3.973], [2.315, 7.621, 10.092], [2.595, 5.097, 7.86], [5.526, 7.197, 0.831], [1.687, 0.685, 4.391], [2.744, 3.405, 4.593], [6.996, 3.134, 9.059], [4.3, 0.988, 4.685], [3.491, 8.987, 3.623], [9.474, 1.658, 7.746], [0.611, 2.059, 9.987], [5.943, 6.817, 3.52], [5.338, 3.67, 10.792], [10.244, 4.009, 1.755], [0.638, 9.075, 0.811], [8.146, 5.78, 4.893], [6.818, 0.593, 8.274], [10.298, 1.897, 4.85], [5.08, 0.615, 2.334], [9.013, 3.889, 6.28], [5.707, 5.871, 8.466], [2.044, 10.491, 9.489], [8.775, 4.362, 10.259]], "Sc": [[4.388, 4.387, 4.077], [3.248, 0.007, 3.27], [3.922, 9.517, 8.714], [3.766, 6.298, 8.865], [7.905, 9.979, 9.279], [2.449, 1.466, 10.715], [0.102, 0.537, 8.78], [5.028, 2.391, 9.203], [9.87, 2.788, 0.241], [7.011, 7.397, 8.078], [8.17, 0.537, 1.352]]}}, "run_times": ["melt and quench on the learned potential PET-MAD-S 1.6 (with VASP's single points, to correct its pressure), 6 runs (100 atoms): 4,885 to 7,378 s each on 4 vCPUs (AMD EPYC).", "r²SCAN+rVV10 relaxation in VASP, 6 runs (100 atoms): 449 to 1,501 s each on 16 vCPUs (AMD EPYC).", "r²SCAN response to a field in VASP, 4 runs (100 atoms): 1,866 to 3,289 s each on 16 vCPUs (AMD EPYC, Intel Xeon).", "r²SCAN+rVV10 force constants in VASP, 4 runs (100 atoms): 665 to 1,158 s each on 16 vCPUs (AMD EPYC, Intel Xeon).", "r²SCAN+rVV10 elastic constants in VASP, 6 runs (100 atoms): 1,132 to 1,571 s each on 16 vCPUs (AMD EPYC, Intel Xeon).", "HSE06 levels in VASP, 4 runs (100 atoms): 176 to 340 s each on 16 vCPUs (AMD EPYC, Intel Xeon).", "r²SCAN optical spectrum in VASP, 4 runs (100 atoms): 724 to 946 s each on 16 vCPUs (AMD EPYC, Intel Xeon)."]}